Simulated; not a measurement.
{"material": "TiCu on GaP(001)", "family": "metallic compounds on III–V and II–VI semiconductors", "design": {"semiconductor": "GaP", "face": "(001)", "contact": "TiCu"}, "name": "TiCu on GaP(001)", "semiconductor": "GaP", "semiconductor_face": "(001)", "contact": "TiCu", "contact_structure": "relaxed from COD 1524654", "contact_space_group": "P4/nmm", "spin": "none, so any magnetic order is left out", "terminating_element": null, "segregated_element": null, "method": "Periodic cells of alternating semiconductor and contact, each with two interfaces and its own orientation of the contact, which takes the strain. The learned potential PET-MAD chose each cell's endings and arrangement. Our DFT code then relaxed all but the semiconductor's middle in r²SCAN (PAW, 480 eV). A barrier joins r²SCAN's Fermi level to the bulk's HSE06 band edges through the electrostatic potential in that middle, with spin–orbit coupling in the valence edge. It and the interface energy are means of the cell's two interfaces. The interface energy is against the bulk semiconductor and the strained contact, whose strain energy is the learned potential's, at the chemical potentials given, which are in the middle of any range that is left free, and against the pure element for any added atoms. That with no reservoir has each cell at the potentials that favour it least, of those that the two crystals allow. A relaxation has settled once its forces are under 0.12 eV/Å and the next step promises under 0.03 eV, or once they are under 0.35 eV/Å and two steps have gained under 0.03 eV.", "check_against_measurements": {"summary": "This method failed its comparison with measurements on such contacts. Against 47 published barriers of cleanly laid contacts on III–V crystals, nearly all pure metals and two on an antimony-covered face, it was 0.30 eV off (root mean square), and 0.19 eV too low on average. The difference between two contacts on one crystal was 0.22 eV off, which is worse than the 0.17 eV of predicting none, though the difference between two semiconductors under one metal did beat that. These compounds, the ordered alloys and interface energies are unchecked. So these values are this method's, and aren't known to be a real contact's.", "properties": {}}, "notes": ["every interface is clean and at 0 K; the search lets the outer 3 to 4 Å of each crystal mix, which for a reactive metal can take up most or all of the contact, as that may be only 11 Å thick", "the search is short and can miss the lowest arrangement, and the barriers have no image lowering or band bending", "the k-mesh is shifted to leave out the zone's centre, so states at a band's very edge aren't sampled; a negative barrier means that the Fermi level lies in the band, and its size is rough", "VASP supplied the band edges' small steps from the k-mesh to the true extrema, and the spin–orbit shift"], "caution": "Some of these results are doubtful; see the notes after them.", "electron_barrier_eV": 1.02, "hole_barrier_eV": 1.21, "hse06_band_gap_eV": 2.23, "interface_energy_J_per_m2": -0.27, "interface_energy_with_no_reservoir_J_per_m2": 0.24, "values_are": "means over the cells", "cells_without_a_result": 0, "barrier_standard_error_eV": 0.14, "barrier_standard_error_is": "from these cells' scatter", "chemical_potentials_against_the_elements_eV": {"Ga": -0.53, "P": -0.53, "Ti": -0.15, "Cu": -0.15}, "cells": [{"contact_face": "(001)", "contact_strains_percent": [-1.7, -1.7], "area_angstrom2": 74.3, "formula": "Cu32Ga40P45Ti47", "electron_barrier_eV": 1.16, "hole_barrier_eV": 1.07, "interface_energy_J_per_m2": -0.51, "rough_electron_barriers_at_the_semiconductors_upper_and_lower_faces_from_the_field_in_its_middle_eV": [1.27, 1.05], "depth_of_the_deepest_atom_whose_bonding_differs_from_the_bulks_angstrom": 4.0, "k_mesh": [4, 4, 1], "largest_force_eV_per_angstrom": 0.101, "relaxation_settled": true, "thickest_mixed_layer_angstrom": 2.6, "contact_atoms": 79, "contact_atoms_over_3.6_angstrom_from_the_semiconductors": 42, "structure_from_the_learned_potential": {"lattice_angstrom": [[3.854, 7.707, 0.0], [-7.707, 3.854, 0.0], [-0.643, 4.566, 37.939]], "species": ["Cu", "Cu", "Cu", "Cu", "Cu", "Cu", "Cu", "Cu", "Ti", "Ti", "Ti", "Ti", "Ti", "Ti", "Ti", "Ti", "P", "Ti", "Ti", "Ti", "Ti", "Ti", "Ti", "Ti", "P", "P", "P", "P", "Ga", "Ti", "Ga", "Ga", "Ga", "Ga", "P", "P", "P", "P", "P", "Ga", "Ga", "Ga", "Ga", "Ga", "P", "P", "P", "P", "P", "Ga", "Ga", "Ga", "Ga", "Ga", "P", "P", "P", "P", "P", "Ga", "Ga", "Ga", "Ga", "Ga", "P", "P", "P", "P", "P", "Ga", "Ga", "Ga", "Ga", "Ga", "P", "P", "P", "P", "P", "Ga", "Ga", "Ga", "Ga", "Ga", "P", "P", "P", "P", "P", "Ga", "Ga", "Ga", "Ga", "Ga", "P", "P", "P", "P", "P", "Ga", "Ga", "Ga", "Ga", "Ga", "P", "Ti", "Ti", "Ti", "Ti", "Ti", "Ti", "P", "Ti", "P", "P", "P", "Ti", "Ti", "Ti", "Ti", "Ti", "Ti", "Ti", "Ti", "Cu", "Cu", "Cu", "Cu", "Cu", "Cu", "Cu", "Cu", "Cu", "Cu", "Cu", "Cu", "Cu", "Cu", "Cu", "Cu", "Ti", "Ti", "Ti", "Ti", "Ti", "Ti", "Ti", "Ti", "Ti", "Ti", "Ti", "Ti", "Ti", "Ti", "Ti", "Ti", "Cu", "Cu", "Cu", "Cu", "Cu", "Cu", "Cu", "Cu"], "cartesian_positions_angstrom": [[-0.512, 1.023, -15.012], [-3.463, 9.553, -14.881], [0.3, 7.62, -14.883], [-1.608, 3.839, -14.845], [-5.405, 5.752, -14.84], [1.342, 4.889, -14.834], [-4.385, 2.941, -14.832], [-2.483, 6.796, -14.801], [0.368, 2.924, -13.483], [2.339, 6.796, -13.522], [-2.496, 1.862, -13.499], [-6.365, 3.811, -13.477], [-4.43, 7.704, -13.322], [-1.536, 8.676, -13.272], [-3.469, 4.827, -13.273], [-0.622, 5.801, -13.266], [-0.542, 0.956, -12.153], [1.402, 4.976, -11.836], [-4.376, 2.877, -11.736], [-5.683, 5.692, -11.575], [-1.503, 3.463, -11.523], [-2.538, 6.726, -11.448], [-3.583, 9.869, -11.436], [0.784, 7.83, -11.428], [-4.624, 7.681, -10.725], [-1.417, 8.723, -10.676], [-0.493, 5.639, -10.588], [-3.615, 4.745, -10.522], [-1.533, 1.98, -9.161], [0.672, 3.674, -9.527], [2.503, 5.964, -9.134], [-6.023, 5.329, -8.89], [-2.054, 5.692, -8.746], [-2.578, 9.6, -8.754], [1.96, 7.794, -7.652], [-1.878, 3.756, -7.484], [1.976, 3.887, -7.539], [-1.981, 7.686, -7.494], [-5.752, 3.674, -7.366], [0.039, 7.725, -6.194], [-3.79, 3.839, -6.085], [-3.842, 7.693, -6.092], [-0.048, 0.011, -6.129], [0.041, 3.871, -6.117], [-3.854, 1.927, -4.769], [-3.854, 5.781, -4.769], [-3.854, 9.634, -4.769], [0.0, 1.927, -4.769], [0.0, 5.781, -4.769], [1.927, 5.781, -3.406], [-1.927, 1.927, -3.406], [-1.927, 5.781, -3.406], [-1.927, 9.634, -3.406], [-5.781, 5.781, -3.406], [1.927, 7.708, -2.044], [-1.927, 3.854, -2.044], [-1.927, 7.708, -2.044], [-5.781, 3.854, -2.044], [1.927, 3.854, -2.044], [-3.854, 7.708, -0.681], [0.0, 0.0, -0.681], [0.0, 3.854, -0.681], [0.0, 7.708, -0.681], [-3.854, 3.854, -0.681], [-3.854, 9.634, 0.681], [0.0, 1.927, 0.681], [0.0, 5.781, 0.681], [0.0, 9.634, 0.681], [-3.854, 5.781, 0.681], [-1.927, 5.781, 2.044], [-1.927, 9.634, 2.044], [-5.781, 5.781, 2.044], [1.927, 5.781, 2.044], [-1.927, 1.927, 2.044], [-1.927, 7.708, 3.406], [-5.781, 3.854, 3.406], [1.927, 3.854, 3.406], [1.927, 7.708, 3.406], [-1.927, 3.854, 3.406], [0.0, 3.854, 4.769], [0.0, 7.708, 4.769], [-3.854, 3.854, 4.769], [-3.854, 7.708, 4.769], [-3.854, 11.561, 4.769], [-0.016, 5.747, 6.127], [0.066, 9.654, 6.137], [-3.907, 5.765, 6.143], [-3.846, 9.639, 6.132], [-0.03, 1.948, 6.133], [-1.866, 9.706, 7.44], [-1.962, 5.73, 7.468], [1.909, 5.698, 7.485], [-5.856, 5.805, 7.52], [-1.886, 2.005, 7.585], [-1.83, 7.73, 8.683], [2.036, 7.651, 8.814], [-5.789, 7.678, 8.91], [-5.838, 3.879, 8.934], [-2.086, 3.959, 9.108], [-3.856, 10.494, 9.981], [0.066, 7.82, 10.004], [-3.641, 7.797, 10.146], [-4.017, 4.908, 10.242], [-0.997, 5.13, 11.072], [-0.39, 2.103, 11.232], [1.65, 3.366, 11.335], [-2.996, 2.688, 11.501], [-6.233, 4.232, 11.584], [2.187, 7.846, 11.705], [-3.861, 9.341, 12.348], [-0.565, 7.544, 12.444], [1.253, 5.472, 12.52], [-3.322, 6.171, 12.579], [-1.383, 9.968, 12.774], [-2.182, 3.94, 13.357], [-5.707, 5.735, 13.362], [-0.361, 2.379, 13.707], [-3.155, 1.631, 14.197], [-7.001, 3.578, 14.247], [-5.196, 7.856, 14.304], [-4.323, 4.096, 14.398], [-0.914, 5.664, 14.4], [1.806, 6.814, 14.414], [-2.297, 8.282, 14.41], [-3.296, 6.26, 15.663], [-6.105, 5.713, 15.754], [-2.013, 3.606, 15.775], [-1.109, 0.919, 15.804], [0.635, 4.423, 15.881], [-0.246, 7.609, 15.884], [-4.035, 9.52, 15.897], [-5.197, 2.354, 15.973], [-6.934, 3.741, 17.053], [-2.338, 8.159, 17.098], [-3.074, 1.769, 17.076], [1.647, 6.502, 17.047], [-4.992, 7.524, 17.062], [-4.182, 4.42, 17.049], [-1.244, 5.622, 17.063], [-0.244, 2.641, 17.22], [-1.222, 0.687, 18.567], [-4.09, 9.42, 18.574], [-5.117, 2.578, 18.586], [-0.265, 7.493, 18.564], [0.728, 4.601, 18.571], [-6.0, 5.553, 18.558], [-3.197, 6.41, 18.597], [-2.186, 3.635, 18.553], [-6.998, 3.633, 20.342], [-2.218, 8.382, 20.333], [-3.14, 1.699, 20.309], [1.659, 6.497, 20.324], [-5.06, 7.478, 20.322], [-4.137, 4.515, 20.325], [-1.206, 5.546, 20.292], [-0.255, 2.633, 20.294], [-1.261, 0.682, 21.813], [-4.104, 9.452, 21.819], [-5.124, 2.56, 21.809], [-0.234, 7.549, 21.78], [0.724, 4.509, 21.772], [-6.007, 5.596, 21.812], [-3.188, 6.418, 21.775], [-2.158, 3.635, 21.764]]}, "structure_relaxed_in_r2scan": {"lattice_angstrom": [[3.854, 7.707, 0.0], [-7.707, 3.854, 0.0], [-0.665, 4.543, 37.885]], "species": ["Cu", "Cu", "Cu", "Cu", "Cu", "Cu", "Cu", "Cu", "Ti", "Ti", "Ti", "Ti", "Ti", "Ti", "Ti", "Ti", "P", "Ti", "Ti", "Ti", "Ti", "Ti", "Ti", "Ti", "P", "P", "P", "P", "Ga", "Ti", "Ga", "Ga", "Ga", "Ga", "P", "P", "P", "P", "P", "Ga", "Ga", "Ga", "Ga", "Ga", "P", "P", "P", "P", "P", "Ga", "Ga", "Ga", "Ga", "Ga", "P", "P", "P", "P", "P", "Ga", "Ga", "Ga", "Ga", "Ga", "P", "P", "P", "P", "P", "Ga", "Ga", "Ga", "Ga", "Ga", "P", "P", "P", "P", "P", "Ga", "Ga", "Ga", "Ga", "Ga", "P", "P", "P", "P", "P", "Ga", "Ga", "Ga", "Ga", "Ga", "P", "P", "P", "P", "P", "Ga", "Ga", "Ga", "Ga", "Ga", "P", "Ti", "Ti", "Ti", "Ti", "Ti", "Ti", "P", "Ti", "P", "P", "P", "Ti", "Ti", "Ti", "Ti", "Ti", "Ti", "Ti", "Ti", "Cu", "Cu", "Cu", "Cu", "Cu", "Cu", "Cu", "Cu", "Cu", "Cu", "Cu", "Cu", "Cu", "Cu", "Cu", "Cu", "Ti", "Ti", "Ti", "Ti", "Ti", "Ti", "Ti", "Ti", "Ti", "Ti", "Ti", "Ti", "Ti", "Ti", "Ti", "Ti", "Cu", "Cu", "Cu", "Cu", "Cu", "Cu", "Cu", "Cu"], "cartesian_positions_angstrom": [[-0.508, 1.02, -14.934], [-3.436, 9.619, -14.843], [0.328, 7.688, -14.843], [-1.567, 3.902, -14.799], [-5.38, 5.807, -14.787], [1.355, 4.881, -14.802], [-4.395, 2.918, -14.81], [-2.484, 6.776, -14.766], [0.395, 2.973, -13.446], [2.336, 6.794, -13.514], [-2.51, 1.913, -13.48], [-6.309, 3.829, -13.447], [-4.4, 7.741, -13.306], [-1.528, 8.698, -13.254], [-3.458, 4.837, -13.254], [-0.599, 5.844, -13.25], [-0.519, 0.967, -12.202], [1.434, 5.021, -11.768], [-4.331, 2.883, -11.632], [-5.656, 5.714, -11.579], [-1.519, 3.5, -11.517], [-2.537, 6.733, -11.463], [-3.557, 9.854, -11.427], [0.798, 7.851, -11.407], [-4.605, 7.676, -10.696], [-1.41, 8.702, -10.673], [-0.501, 5.646, -10.58], [-3.646, 4.795, -10.436], [-1.498, 2.006, -9.144], [0.67, 3.662, -9.593], [2.515, 5.979, -9.135], [-6.063, 5.366, -8.861], [-2.06, 5.673, -8.737], [-2.583, 9.596, -8.759], [1.956, 7.802, -7.67], [-1.884, 3.753, -7.468], [1.949, 3.905, -7.55], [-1.995, 7.676, -7.496], [-5.755, 3.676, -7.382], [0.03, 7.72, -6.21], [-3.802, 3.836, -6.094], [-3.866, 7.692, -6.106], [-0.05, 0.012, -6.14], [0.038, 3.871, -6.121], [-3.854, 1.927, -4.769], [-3.854, 5.781, -4.769], [-3.854, 9.634, -4.769], [0.0, 1.927, -4.769], [0.0, 5.781, -4.769], [1.927, 5.781, -3.406], [-1.927, 1.927, -3.406], [-1.927, 5.781, -3.406], [-1.927, 9.634, -3.406], [-5.781, 5.781, -3.406], [1.927, 7.708, -2.044], [-1.927, 3.854, -2.044], [-1.927, 7.708, -2.044], [-5.781, 3.854, -2.044], [1.927, 3.854, -2.044], [-3.854, 7.708, -0.681], [0.0, 0.0, -0.681], [0.0, 3.854, -0.681], [0.0, 7.708, -0.681], [-3.854, 3.854, -0.681], [-3.854, 9.634, 0.681], [0.0, 1.927, 0.681], [0.0, 5.781, 0.681], [0.0, 9.634, 0.681], [-3.854, 5.781, 0.681], [-1.927, 5.781, 2.044], [-1.927, 9.634, 2.044], [-5.781, 5.781, 2.044], [1.927, 5.781, 2.044], [-1.927, 1.927, 2.044], [-1.927, 7.708, 3.406], [-5.781, 3.854, 3.406], [1.927, 3.854, 3.406], [1.927, 7.708, 3.406], [-1.927, 3.854, 3.406], [0.0, 3.854, 4.769], [0.0, 7.708, 4.769], [-3.854, 3.854, 4.769], [-3.854, 7.708, 4.769], [-3.854, 11.561, 4.769], [-0.022, 5.748, 6.128], [0.078, 9.656, 6.145], [-3.891, 5.764, 6.14], [-3.839, 9.639, 6.119], [-0.02, 1.947, 6.134], [-1.862, 9.701, 7.442], [-1.961, 5.747, 7.495], [1.915, 5.69, 7.466], [-5.838, 5.798, 7.518], [-1.872, 2.013, 7.61], [-1.833, 7.747, 8.702], [2.018, 7.631, 8.8], [-5.762, 7.68, 8.894], [-5.825, 3.872, 8.923], [-2.06, 3.964, 9.162], [-3.881, 10.524, 9.982], [0.068, 7.758, 10.036], [-3.651, 7.799, 10.148], [-4.032, 4.914, 10.261], [-1.093, 5.235, 11.154], [-0.397, 2.075, 11.156], [1.663, 3.327, 11.322], [-3.003, 2.67, 11.489], [-6.261, 4.245, 11.585], [2.178, 7.852, 11.756], [-3.886, 9.329, 12.37], [-0.51, 7.545, 12.513], [1.234, 5.438, 12.507], [-3.374, 6.204, 12.572], [-1.384, 9.984, 12.791], [-2.216, 3.946, 13.318], [-5.734, 5.738, 13.342], [-0.375, 2.398, 13.634], [-3.168, 1.672, 14.256], [-6.997, 3.6, 14.251], [-5.206, 7.83, 14.302], [-4.308, 4.181, 14.418], [-0.934, 5.613, 14.399], [1.772, 6.812, 14.375], [-2.297, 8.306, 14.418], [-3.258, 6.297, 15.674], [-6.144, 5.71, 15.736], [-2.042, 3.603, 15.766], [-1.106, 0.942, 15.763], [0.64, 4.434, 15.884], [-0.272, 7.58, 15.848], [-4.062, 9.512, 15.861], [-5.176, 2.416, 15.951], [-6.96, 3.727, 17.045], [-2.309, 8.235, 17.106], [-3.088, 1.74, 17.063], [1.642, 6.515, 17.028], [-5.003, 7.5, 17.044], [-4.179, 4.481, 17.054], [-1.248, 5.596, 17.068], [-0.269, 2.654, 17.196], [-1.227, 0.694, 18.558], [-4.112, 9.403, 18.576], [-5.112, 2.603, 18.582], [-0.273, 7.486, 18.566], [0.722, 4.596, 18.573], [-6.016, 5.557, 18.563], [-3.191, 6.448, 18.598], [-2.207, 3.635, 18.558], [-7.01, 3.617, 20.324], [-2.213, 8.407, 20.325], [-3.151, 1.69, 20.299], [1.657, 6.504, 20.317], [-5.073, 7.472, 20.322], [-4.141, 4.541, 20.317], [-1.214, 5.544, 20.289], [-0.266, 2.64, 20.286], [-1.249, 0.708, 21.805], [-4.131, 9.411, 21.816], [-5.102, 2.6, 21.805], [-0.256, 7.512, 21.769], [0.722, 4.55, 21.765], [-6.047, 5.551, 21.801], [-3.159, 6.46, 21.765], [-2.182, 3.622, 21.744]]}}, {"contact_face": "(100)", "contact_strains_percent": [3.8, -1.7], "area_angstrom2": 74.3, "formula": "Cu31Ga38P45Ti37", "electron_barrier_eV": 0.89, "hole_barrier_eV": 1.35, "interface_energy_J_per_m2": -0.04, "depth_of_the_deepest_atom_whose_bonding_differs_from_the_bulks_angstrom": 4.0, "k_mesh": [4, 4, 1], "largest_force_eV_per_angstrom": 0.07, "relaxation_settled": true, "thickest_mixed_layer_angstrom": 2.1, "contact_atoms": 68, "contact_atoms_over_3.6_angstrom_from_the_semiconductors": 32, "structure_from_the_learned_potential": {"lattice_angstrom": [[3.854, 7.707, 0.0], [-7.707, 3.854, 0.0], [-2.241, -0.577, 34.977]], "species": ["Cu", "Ti", "Ti", "Ti", "Cu", "Cu", "Cu", "Ti", "Cu", "Cu", "Ti", "Ti", "Ti", "Cu", "Ti", "Cu", "Ti", "P", "Cu", "P", "Ti", "P", "P", "P", "Ti", "Ti", "Ti", "Ga", "Ga", "Ga", "Ga", "P", "P", "P", "P", "P", "Ga", "Ga", "Ga", "Ga", "Ga", "P", "P", "P", "P", "P", "Ga", "Ga", "Ga", "Ga", "Ga", "P", "P", "P", "P", "P", "Ga", "Ga", "Ga", "Ga", "Ga", "P", "P", "P", "P", "P", "Ga", "Ga", "Ga", "Ga", "Ga", "P", "P", "P", "P", "P", "Ga", "Ga", "Ga", "Ga", "Ga", "P", "P", "P", "P", "P", "Ga", "Ga", "Ga", "Ga", "Ga", "P", "P", "P", "P", "P", "Ga", "Ga", "Ga", "Ti", "Ga", "Ti", "Ti", "Ti", "P", "P", "Cu", "Cu", "P", "P", "P", "Ti", "Ti", "Ti", "Cu", "Cu", "Ti", "Cu", "Cu", "Cu", "Cu", "Cu", "Cu", "Ti", "Ti", "Ti", "Ti", "Ti", "Ti", "Ti", "Ti", "Cu", "Cu", "Cu", "Cu", "Ti", "Ti", "Ti", "Ti", "Cu", "Cu", "Cu", "Cu", "Ti", "Ti", "Ti", "Ti", "Cu", "Cu", "Cu", "Cu"], "cartesian_positions_angstrom": [[-4.218, 3.944, -14.091], [0.605, 8.543, -13.998], [-2.284, 7.602, -13.936], [-5.198, 6.662, -13.946], [-3.415, 10.67, -13.842], [-1.505, 4.767, -13.847], [1.671, 5.925, -13.802], [-0.444, 1.67, -13.713], [-0.407, 6.534, -12.609], [-3.348, 5.739, -12.446], [-1.41, 9.774, -12.432], [-2.588, 2.979, -12.332], [-4.181, 8.696, -12.28], [-5.705, 4.658, -12.326], [0.515, 3.914, -12.166], [-3.795, 11.37, -11.463], [1.254, 8.047, -11.361], [-5.155, 6.652, -11.302], [-1.659, 4.93, -11.03], [-0.673, 1.962, -11.023], [-1.763, 7.757, -10.627], [0.214, 5.956, -10.379], [-0.114, 9.749, -10.243], [-3.726, 9.648, -10.067], [-4.204, 4.6, -10.057], [-6.471, 5.786, -9.428], [-4.107, 7.339, -9.274], [-1.897, 1.91, -8.887], [-2.064, 5.702, -8.797], [1.888, 5.779, -8.753], [-1.896, 9.756, -8.621], [-5.723, 4.09, -7.604], [1.816, 3.716, -7.57], [-1.919, 7.689, -7.462], [-1.901, 3.801, -7.473], [1.958, 7.717, -7.463], [0.045, 7.705, -6.086], [-3.865, 3.876, -6.126], [-3.93, 7.691, -6.113], [0.058, 0.015, -6.134], [-0.008, 3.844, -6.08], [-3.854, 1.927, -4.769], [-3.854, 5.781, -4.769], [-3.854, 9.634, -4.769], [0.0, 1.927, -4.769], [0.0, 5.781, -4.769], [1.927, 5.781, -3.406], [-1.927, 1.927, -3.406], [-1.927, 5.781, -3.406], [-1.927, 9.634, -3.406], [-5.781, 5.781, -3.406], [1.927, 7.708, -2.044], [-1.927, 3.854, -2.044], [-1.927, 7.708, -2.044], [-5.781, 3.854, -2.044], [1.927, 3.854, -2.044], [-3.854, 7.708, -0.681], [0.0, 0.0, -0.681], [0.0, 3.854, -0.681], [0.0, 7.708, -0.681], [-3.854, 3.854, -0.681], [-3.854, 9.634, 0.681], [0.0, 1.927, 0.681], [0.0, 5.781, 0.681], [0.0, 9.634, 0.681], [-3.854, 5.781, 0.681], [-1.927, 5.781, 2.044], [-1.927, 9.634, 2.044], [-5.781, 5.781, 2.044], [1.927, 5.781, 2.044], [-1.927, 1.927, 2.044], [-1.927, 7.708, 3.406], [-5.781, 3.854, 3.406], [1.927, 3.854, 3.406], [1.927, 7.708, 3.406], [-1.927, 3.854, 3.406], [0.0, 3.854, 4.769], [0.0, 7.708, 4.769], [-3.854, 3.854, 4.769], [-3.854, 7.708, 4.769], [-3.854, 11.561, 4.769], [0.0, 5.776, 6.188], [0.017, 9.628, 6.143], [-3.803, 5.794, 6.095], [-3.898, 9.632, 6.146], [-0.047, 1.92, 6.123], [-5.762, 5.869, 7.319], [-1.946, 9.628, 7.425], [-1.945, 5.789, 7.542], [-1.936, 1.919, 7.555], [1.925, 5.775, 7.583], [-5.663, 3.956, 8.691], [-5.736, 7.604, 8.86], [-1.799, 7.8, 8.938], [1.835, 7.678, 8.999], [-1.973, 3.859, 8.989], [0.115, 0.324, 9.979], [-3.946, 3.027, 10.177], [0.013, 3.515, 10.216], [-5.429, 5.787, 10.588], [-2.798, 9.253, 10.685], [-0.061, 7.982, 10.686], [-2.463, 6.167, 10.795], [2.338, 6.464, 11.404], [-0.054, 5.594, 11.521], [-4.507, 7.749, 11.708], [-0.001, 1.844, 11.946], [-6.622, 3.484, 12.115], [-3.788, 4.555, 12.166], [-2.244, 1.198, 12.322], [-1.702, 7.769, 12.542], [-0.605, 9.91, 12.947], [1.234, 4.148, 13.104], [-1.658, 3.546, 13.167], [0.411, 7.037, 13.377], [-5.607, 5.261, 13.368], [-3.61, 9.139, 13.52], [-2.61, 6.027, 13.649], [3.131, 7.788, 13.665], [-6.314, 3.33, 14.817], [-3.765, 4.18, 14.813], [2.035, 6.035, 14.924], [-0.581, 5.259, 14.923], [0.264, 2.234, 14.908], [1.253, 9.003, 14.952], [-1.583, 7.959, 15.034], [-4.614, 7.028, 15.024], [-4.616, 2.436, 16.496], [-3.625, 9.176, 16.479], [-1.741, 3.431, 16.416], [1.158, 4.332, 16.534], [-5.514, 5.072, 16.476], [3.224, 7.936, 16.303], [-2.646, 5.98, 16.323], [0.328, 7.021, 16.503], [-4.493, 6.985, 18.004], [0.246, 2.165, 18.001], [-1.652, 7.902, 17.993], [1.294, 8.936, 17.986], [-3.585, 4.343, 18.023], [-6.607, 3.413, 18.061], [-0.844, 5.284, 18.0], [2.224, 6.315, 17.97], [-4.58, 2.381, 19.489], [-3.667, 9.176, 19.527], [-1.746, 3.378, 19.647], [1.169, 4.378, 19.514], [-5.465, 5.144, 19.514], [3.068, 8.001, 19.645], [-2.607, 5.968, 19.654], [0.333, 7.022, 19.458]]}, "structure_relaxed_in_r2scan": {"lattice_angstrom": [[3.854, 7.707, 0.0], [-7.707, 3.854, 0.0], [-2.242, -0.859, 34.981]], "species": ["Cu", "Ti", "Ti", "Ti", "Cu", "Cu", "Cu", "Ti", "Cu", "Cu", "Ti", "Ti", "Ti", "Cu", "Ti", "Cu", "Ti", "P", "Cu", "P", "Ti", "P", "P", "P", "Ti", "Ti", "Ti", "Ga", "Ga", "Ga", "Ga", "P", "P", "P", "P", "P", "Ga", "Ga", "Ga", "Ga", "Ga", "P", "P", "P", "P", "P", "Ga", "Ga", "Ga", "Ga", "Ga", "P", "P", "P", "P", "P", "Ga", "Ga", "Ga", "Ga", "Ga", "P", "P", "P", "P", "P", "Ga", "Ga", "Ga", "Ga", "Ga", "P", "P", "P", "P", "P", "Ga", "Ga", "Ga", "Ga", "Ga", "P", "P", "P", "P", "P", "Ga", "Ga", "Ga", "Ga", "Ga", "P", "P", "P", "P", "P", "Ga", "Ga", "Ga", "Ti", "Ga", "Ti", "Ti", "Ti", "P", "P", "Cu", "Cu", "P", "P", "P", "Ti", "Ti", "Ti", "Cu", "Cu", "Ti", "Cu", "Cu", "Cu", "Cu", "Cu", "Cu", "Ti", "Ti", "Ti", "Ti", "Ti", "Ti", "Ti", "Ti", "Cu", "Cu", "Cu", "Cu", "Ti", "Ti", "Ti", "Ti", "Cu", "Cu", "Cu", "Cu", "Ti", "Ti", "Ti", "Ti", "Cu", "Cu", "Cu", "Cu"], "cartesian_positions_angstrom": [[-4.221, 4.192, -13.948], [0.576, 8.802, -14.032], [-2.286, 7.894, -13.957], [-5.154, 6.944, -14.018], [-3.41, 10.927, -13.819], [-1.469, 5.019, -13.866], [1.591, 6.161, -13.867], [-0.449, 1.971, -13.963], [-0.461, 6.819, -12.603], [-3.247, 6.016, -12.434], [-1.405, 9.982, -12.304], [-2.502, 3.171, -12.328], [-4.269, 8.953, -12.297], [-5.941, 5.03, -12.453], [0.519, 4.079, -12.282], [-3.593, 11.431, -11.27], [1.433, 8.199, -11.48], [-5.106, 6.833, -11.36], [-1.545, 5.159, -10.978], [-0.502, 2.036, -11.404], [-1.446, 7.888, -10.371], [0.481, 6.052, -10.547], [0.168, 9.897, -10.25], [-3.425, 9.589, -10.097], [-4.23, 4.657, -10.31], [-6.551, 5.832, -9.601], [-4.066, 7.389, -9.275], [-1.515, 1.919, -8.816], [-2.25, 5.57, -8.749], [2.033, 5.843, -8.785], [-1.64, 9.82, -8.579], [-5.745, 4.161, -7.634], [1.8, 3.714, -7.647], [-1.911, 7.634, -7.551], [-1.915, 3.769, -7.379], [1.942, 7.717, -7.424], [0.018, 7.686, -6.102], [-3.896, 3.884, -6.14], [-3.918, 7.687, -6.178], [0.057, 0.001, -6.152], [-0.002, 3.859, -6.088], [-3.854, 1.927, -4.769], [-3.854, 5.781, -4.769], [-3.854, 9.634, -4.769], [0.0, 1.927, -4.769], [0.0, 5.781, -4.769], [1.927, 5.781, -3.406], [-1.927, 1.927, -3.406], [-1.927, 5.781, -3.406], [-1.927, 9.634, -3.406], [-5.781, 5.781, -3.406], [1.927, 7.708, -2.044], [-1.927, 3.854, -2.044], [-1.927, 7.708, -2.044], [-5.781, 3.854, -2.044], [1.927, 3.854, -2.044], [-3.854, 7.708, -0.681], [0.0, 0.0, -0.681], [0.0, 3.854, -0.681], [0.0, 7.708, -0.681], [-3.854, 3.854, -0.681], [-3.854, 9.634, 0.681], [0.0, 1.927, 0.681], [0.0, 5.781, 0.681], [0.0, 9.634, 0.681], [-3.854, 5.781, 0.681], [-1.927, 5.781, 2.044], [-1.927, 9.634, 2.044], [-5.781, 5.781, 2.044], [1.927, 5.781, 2.044], [-1.927, 1.927, 2.044], [-1.927, 7.708, 3.406], [-5.781, 3.854, 3.406], [1.927, 3.854, 3.406], [1.927, 7.708, 3.406], [-1.927, 3.854, 3.406], [0.0, 3.854, 4.769], [0.0, 7.708, 4.769], [-3.854, 3.854, 4.769], [-3.854, 7.708, 4.769], [-3.854, 11.561, 4.769], [-0.008, 5.788, 6.197], [0.018, 9.628, 6.13], [-3.801, 5.795, 6.096], [-3.903, 9.634, 6.141], [-0.034, 1.917, 6.106], [-5.759, 5.856, 7.335], [-1.947, 9.607, 7.424], [-1.958, 5.801, 7.575], [-1.92, 1.881, 7.536], [1.919, 5.791, 7.602], [-5.637, 3.936, 8.689], [-5.738, 7.606, 8.852], [-1.833, 7.837, 8.997], [1.843, 7.698, 9.023], [-1.962, 3.833, 8.934], [0.144, 0.284, 9.99], [-3.907, 2.976, 10.146], [-0.007, 3.488, 10.21], [-5.372, 5.828, 10.584], [-2.829, 9.305, 10.719], [-0.064, 7.974, 10.707], [-2.321, 6.004, 10.762], [2.319, 6.474, 11.461], [-0.035, 5.548, 11.562], [-4.548, 7.818, 11.691], [0.032, 1.86, 11.966], [-6.597, 3.524, 12.153], [-3.762, 4.518, 12.102], [-2.205, 1.232, 12.342], [-1.731, 7.75, 12.534], [-0.6, 9.895, 12.934], [1.237, 4.151, 13.156], [-1.608, 3.611, 13.089], [0.374, 7.004, 13.409], [-5.524, 5.293, 13.351], [-3.619, 9.142, 13.514], [-2.682, 6.012, 13.593], [3.134, 7.775, 13.658], [-6.304, 3.34, 14.777], [-3.721, 4.161, 14.828], [2.039, 6.071, 14.946], [-0.64, 5.245, 14.912], [0.283, 2.22, 14.906], [1.246, 8.946, 14.966], [-1.617, 7.936, 15.035], [-4.602, 7.032, 15.056], [-4.626, 2.4, 16.484], [-3.632, 9.172, 16.498], [-1.732, 3.388, 16.407], [1.151, 4.335, 16.531], [-5.499, 5.052, 16.436], [3.238, 7.942, 16.307], [-2.648, 5.971, 16.335], [0.281, 6.988, 16.486], [-4.513, 6.98, 18.02], [0.267, 2.162, 17.976], [-1.677, 7.904, 18.0], [1.282, 8.915, 17.963], [-3.622, 4.324, 17.967], [-6.582, 3.395, 18.026], [-0.84, 5.264, 17.974], [2.197, 6.314, 17.965], [-4.614, 2.39, 19.451], [-3.672, 9.18, 19.539], [-1.738, 3.359, 19.543], [1.178, 4.373, 19.489], [-5.462, 5.08, 19.535], [3.141, 7.956, 19.618], [-2.638, 5.94, 19.614], [0.294, 6.962, 19.453]]}}], "notes_on_the_results": {"notes": ["in cells 1 and 2 the two interfaces together are rich in the semiconductor's anions, as the search could choose among a face's endings and add atoms; a real contact with fewer to draw on could have another barrier", "in all of its cells the two crystals have mixed, so the interface isn't abrupt: the barrier there is that of the mixed layer found, and not of the contact's own crystal and face, and the interface energy includes the heat of that reaction, as far as this thin cell and short search let it go", "the search could add or remove atoms at the chemical potentials given, as if from a reservoir, and the interface energy includes what that gained; had the two crystals been their only source, with pure elements left over, the same cells would give 0.24 J/m², or less if those elements reacted in turn"]}, "run_times": ["structure search with the learned potential PET-MAD, 3 runs (151 to 192 atoms): 713 to 821 s each on 16 vCPUs (AMD EPYC).", "r²SCAN relaxation in our DFT code, 2 runs (151 to 164 atoms): 248 to 301 s each on 16 vCPUs (AMD EPYC).", "r²SCAN single point in our DFT code (164 atoms): 421 s on 60 vCPUs (AMD EPYC).", "r²SCAN single point in our DFT code (151 atoms): 198 s on 16 vCPUs (AMD EPYC)."]}